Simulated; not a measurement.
{"formula": "PdS2", "space_group": "Pbca", "property": "surface energy and work function", "of": {"face": "(0 0 1)", "termination": "S, with Pd at 0.62 Å beneath it as cut"}, "method": {"name": "r²SCAN+rVV10 on a slab", "program": "dft", "known_error": "In our r²SCAN tests, work functions were 0.2 eV too low on average and up to 0.7 (37 faces of 16 crystals), and five elements' mean surface energies within 21% of measurement; compounds' are untested."}, "notes": ["The surface stress is rough: in our test on one face of a metal, it went from 0.8 to 1.9 N/m with the mesh and the thickness.", "Layers, chains or molecules can stay where the learned potential left them, with forces under the limit, so the outer atoms' moves are unsure.", "The cut breaks only long contacts, 13.1 Pd–S (3.25 Å) per nm², for the two new faces together.", "The slab is bare and stoichiometric. A learned potential (PET-OMat) chose its cut and starting positions, from which r²SCAN+rVV10 relaxed it. A reconstruction may have been missed, and no other thickness was tried."], "caution": "Some of these results are doubtful; see the notes after them.", "structure": {"cell": {"a": 5.479, "b": 5.562, "c": 7.512}, "sites": [["Pd", "4a", 0, 0, 0], ["S", "8c", 0.1049, 0.1104, 0.4175]], "relaxed_in": "r²SCAN+rVV10", "starting_structure": "a measured one from the Crystallography Open Database", "slab": {"atoms": 24, "thickness_A": 15.0, "surface_cell": {"a": 5.48, "b": 5.56, "gamma": 90.0}}}, "values": {"surface_energy_J_per_m2": 0.23, "work_function_eV": null, "tensile_surface_stress_averaged_over_directions_N_per_m": 0.4, "outer_atoms_move_out_from_slab_middle_A": {"S": 0.02}}, "ground_state": {"method": "r²SCAN+rVV10", "program": "dft", "energy_above_hull_meV_per_atom": 0, "magnetic_order": "none"}, "notes_on_the_results": {"notes": ["The crystal has next to no gap, but the slab has one of 0.40 eV, and its Fermi level is taken at the middle of that. So its levels are unreliable, and aren't given as values.", "The remaining notes are on the crystal's structure and ground state.", "Learned potentials relaxed some other structures of this formula and put them higher, and DFT didn't calculate them, so one may still be lower.", "In r²SCAN+rVV10, a gap as narrow as this crystal's is often half the real one, or less."]}, "run_times": {"this_property": ["The learned potential PET-OMat, first guess at the structure, which DFT may not use (12 atoms): 7 s on 4 vCPUs (AMD EPYC).", "The learned potential PET-OMat, screening and relaxations of candidate slabs (at most 128 atoms, 13 faces): 5.0 min on 16 vCPUs (Intel Xeon).", "r²SCAN+rVV10 relaxation in a fixed cell (24 atoms, 49 k-points, cell with vacuum, 4 steps): 3.5 min on 16 vCPUs (Intel Xeon).", "r²SCAN+rVV10 single point, 2 runs: 21 s (12 atoms, 900 k-points) and 2.1 min (24 atoms, 100 k-points, cell with vacuum) on 16 vCPUs (Intel Xeon).", "r²SCAN+rVV10 single point with band energies (24 atoms, 100 k-points, bands at 28 k-points, cell with vacuum): 1.9 min on 16 vCPUs (AMD EPYC).", "Together these used 3.4 vCPU-hours."]}}